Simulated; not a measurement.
{"formula": "HgMnAl4Se8", "space_group": "P-4", "property": "electric field gradients and quadrupole couplings", "method": {"name": "r²SCAN+rVV10", "program": "dft", "known_error": "These runs use the DFT code's usual PAW data, as the ground state did."}, "notes": ["The gradients are for atoms at rest. Vzz is the tensor's principal value of largest size. A coupling is the size of eQVzz/h, for the isotope's tabulated quadrupole moment Q (Stone, IAEA, INDC(NDS)-0833, 2021). A site's number counts its element's sites in the structure's order.", "Spin–orbit coupling is left out, which can move the gradients at and beside Hg. In our tests it moved some heavy elements' by next to nothing, and Bi's in Bi₂Se₃ by over half.", "We haven't compared a gradient at Hg with measurement, so the known error doesn't cover it.", "The gradients are those of the magnetic state, whose order, uneven filling of the orbitals or slight distortion can give a site a gradient or an asymmetry that the structure's symmetry forbids. Where it makes a site's atoms differ, the largest is given. An NQR line leaves out the hyperfine field of that order, which would split it.", "The remaining notes are on the crystal's structure and ground state.", "Without a U, the gap in r²SCAN+rVV10 of a compound with moments on an open d shell can be several times too narrow.", "r²SCAN+rVV10 can choose the wrong magnetic order, or give one to a crystal that really has none."], "caution": "Some of these results are doubtful; see the notes after them.", "values": {"sites": {"Hg": {"Vzz_1e21_V_per_m2": 4.04, "asymmetry": 0.0, "Vzz_axis": "along c", "isotope": "201Hg", "quadrupole_coupling_size_MHz": 37.8, "highest_NQR_line_MHz": 18.9}, "Mn": {"Vzz_1e21_V_per_m2": 1.81, "asymmetry": 0.0, "isotope": "55Mn", "quadrupole_coupling_size_MHz": 14.4, "highest_NQR_line_MHz": 4.33}, "Al1": {"Vzz_1e21_V_per_m2": -0.052, "asymmetry": 0.06, "isotope": "27Al", "quadrupole_coupling_size_MHz": 0.183, "highest_NQR_line_MHz": 0.055}, "Al2": {"Vzz_1e21_V_per_m2": -0.73, "asymmetry": 0.0, "isotope": "27Al", "quadrupole_coupling_size_MHz": 2.59, "highest_NQR_line_MHz": 0.776}, "Al3": {"Vzz_1e21_V_per_m2": 0.44, "asymmetry": 0.82, "isotope": "27Al", "quadrupole_coupling_size_MHz": 1.55, "highest_NQR_line_MHz": 0.422}, "Se1": {"Vzz_1e21_V_per_m2": -14.2, "asymmetry": 0.61}, "Se2": {"Vzz_1e21_V_per_m2": -13.9, "asymmetry": 0.07}}}, "structure": {"cell": {"a": 5.721, "c": 10.741}, "sites": [["Hg", "1a", 0, 0, 0], ["Mn", "1d", 0.5, 0.5, 0.5], ["Al", "1b", 0, 0, 0.5], ["Al", "1c", 0.5, 0.5, 0], ["Al", "2g", 0, 0.5, 0.2516], ["Se", "4h", 0.2357, 0.2411, 0.6322], ["Se", "4h", 0.2632, 0.7241, 0.8597]], "relaxed_in": "r²SCAN+rVV10", "starting_structure": "a calculated one, made by putting other elements into a structure from the Materials Project or the Crystallography Open Database and relaxing it with the learned potential PET-OMat"}, "ground_state": {"method": "r²SCAN+rVV10", "program": "dft", "energy_above_hull_meV_per_atom": 1, "magnetic_order": "antiferromagnetic"}, "notes_on_the_results": {"notes": ["Where the asymmetry is near 1, Vzz's sign and axis say little."]}, "run_times": {"this_property": ["r²SCAN+rVV10 single point with electric field gradients (28 atoms, 64 k-points, spin-polarised): 84 s on 16 vCPUs (Intel Xeon)."]}}